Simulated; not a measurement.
{"formula": "Ca2GaRhO5", "space_group": "Cmc2_1", "property": "band gap under pressure", "method": {"name": "r²SCAN, from cells of slightly less and more volume with the shape and atoms relaxed, at 0 K", "program": "dft", "known_error": "In our tests of r²SCAN on nine mostly stiff crystals without moments, the gap's dE/d ln V was on average 1.0 eV from the measured one and its dE/dP 7 meV per GPa, though a soft crystal's error per GPa can be many times that."}, "notes": ["The remaining notes are on the crystal's structure and ground state.", "In our tests on compounds of Rh, Ir, Pd, Pt or Au with oxygen or a halogen, the gap in r²SCAN was typically 30 to 50% narrower than HSE06's, which may itself be too wide."], "caution": "Some of these results are doubtful; see the notes after them.", "values": {"gap_slope_with_pressure_meV_per_GPa": null, "gap_slope_with_log_volume_eV": null, "least_direct_gap_slope_with_log_volume_eV": null, "hydrostatic_bulk_modulus_GPa": 101}, "structure": {"cell": {"a": 3.219, "b": 12.875, "c": 10.188}, "sites": [["Ca", "4a", 0, 0.0976, 0], ["Ca", "4a", 0, 0.1455, 0.3691], ["Ga", "4a", 0, 0.466, 0.2206], ["Rh", "4a", 0, 0.2193, 0.642], ["O", "4a", 0, 0.0616, 0.6294], ["O", "4a", 0, 0.2726, 0.011], ["O", "4a", 0, 0.3085, 0.2651], ["O", "4a", 0, 0.3823, 0.6697], ["O", "4a", 0, 0.4961, 0.8931]], "relaxed_in": "r²SCAN", "starting_structure": "a calculated one from the Alexandria database"}, "ground_state": {"method": "r²SCAN", "program": "dft", "energy_above_hull_meV_per_atom": 28, "band_gap_eV": 1.86, "magnetic_order": "none"}, "notes_on_the_results": {"notes": ["With 2% less and more volume (steps of 0.02 in ln V), and the shape and atoms relaxed, the pressure changes by +2.04 and −2.02 GPa, which is a bulk modulus of 101 GPa. Each 1% of volume changes a by 0.21%, b by 0.03% and c by 0.76%.", "The r²SCAN gap changes by +7 meV when squeezed and by −15 meV when stretched. Those make no single slope. The squeezed side alone gives a dE/d ln V of −0.33 eV and the stretched side −0.75, and neither counts as a result.", "The least direct gap changes by +7 meV when squeezed and by −15 meV when stretched. Those make no single slope. The squeezed side alone gives a dE/d ln V of −0.33 eV and the stretched side −0.75, and neither counts as a result."]}, "run_times": {"this_property": ["r²SCAN relaxation in a fixed cell, 8 runs (18 atoms, 180 k-points): from 17 s (3 steps) to 34 s (6 steps) on 16 vCPUs (AMD EPYC), summing to 3.3 min.", "r²SCAN single point with band energies (18 atoms, 81 k-points, bands at 54 k-points): 9 s on 16 vCPUs (AMD EPYC).", "r²SCAN single point with band energies, 2 runs (18 atoms, 81 k-points, bands at 28 k-points): 24 to 26 s each on 4 vCPUs (AMD EPYC).", "Together these used 59 vCPU-minutes."]}}